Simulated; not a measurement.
{"formula": "Tl8HgS4", "space_group": "R-3m", "property": "relaxed structure and formation energy", "method": {"name": "r²SCAN+rVV10", "program": "our DFT code"}, "notes": ["A learned potential took the relaxation's first steps, and DFT finished it. No distortion of lower symmetry was looked for, except any that an order of spins or orbitals brings, so the crystal may be unstable against one.", "The values with spin–orbit coupling rest on a further run, with no atom moved. All the others leave it out. In our tests on six compounds, our DFT code and VASP differed by 0.01 eV per atom on average in the coupling's effect on the formation energy.", "The hull is built from a list of measured and predicted phases of these elements, in the same method. Most of those were relaxed by a learned potential and then loosely by DFT, which in a few left the potential's cell as it was.", "Without spin–orbit coupling, which lowers free atoms of Tl, Pb, Bi and Po, the cohesive energy is too high.", "A label such as Tl1 counts that element's sites, in the structure's order.", "The formation energy is relative to hcp Tl, solid Hg and orthorhombic S₈.", "Our list of phases has no other structure of this formula, so none was compared."], "caution": "Some of these results are doubtful; see the notes after them.", "structure": {"cell": {"a": 8.231, "c": 21.007}, "sites": [["Tl", "6c", 0, 0, 0.2488], ["Tl", "18h", 0.1617, 0.8383, 0.5797], ["Hg", "3a", 0, 0, 0], ["S", "3b", 0, 0, 0.5], ["S", "9d", 0.5, 0, 0.5]], "relaxed_in": "r²SCAN+rVV10", "before_relaxation": {"source": "a calculated one from the Alexandria database", "space_group": "R-3m", "cell": {"a": 8.437, "c": 23.384}, "sites": [["Tl", "6c", 0, 0, 0.2393], ["Tl", "18h", 0.1652, 0.8348, 0.5712], ["Hg", "3a", 0, 0, 0], ["S", "3b", 0, 0, 0.5], ["S", "9d", 0.5, 0, 0.5]]}}, "values": {"formation_energy_eV_per_atom": -0.326, "energy_above_hull_meV_per_atom": 61, "cohesive_energy_eV_per_atom": 2.78, "band_gap_eV": 0.0, "states_at_fermi_level_per_eV_per_atom": 0.005, "unenhanced_sommerfeld_coefficient_mJ_per_K2_per_mol_of_atoms": 0.012, "density_g_per_cm3": 7.94, "volume_Å3_per_atom": 31.6, "magnetic_order": "none", "formation_energy_with_spin_orbit_eV_per_atom": -0.26, "band_gap_with_spin_orbit_eV": 0.0, "states_at_fermi_level_with_spin_orbit_per_eV_per_atom": 0.006, "dimensions_of_bonding": 3, "is_polar": false, "nearest_neighbours_Å": {"Tl–S": 2.85, "Tl–Hg": 3.05}, "neighbours": {"Tl1": "3 S at 2.94 Å [TlS₃ trigonal pyramid]", "Tl2": "3 S (1 at 2.85 and 2 at 2.94 Å) and 1 Hg at 3.05 Å [TlS₃, with angles of 89 and 91°]", "Hg": "6 Tl at 3.05 Å [octahedron]", "S1": "6 Tl at 2.85 Å [STl₆ octahedron]", "S2": "6 Tl at 2.94 Å [STl₆ octahedron]"}, "shortest_distances_of_other_pairs_Å": {"Tl–Tl": 3.99}, "lowest_mixture_of_other_formulas": [{"formula": "Tl2S", "space_group": "P3", "share_of_atoms": 0.923, "formation_energy_eV_per_atom": -0.418, "structure_is_from": "the Materials Project"}, {"formula": "Hg", "share_of_atoms": 0.077}], "energy_above_that_mixture_meV_per_atom": 61}, "notes_on_the_results": {"notes": ["The states at the Fermi level are averaged over about 0.1 eV. The mesh of k-points doesn't resolve so few, so they and the Sommerfeld coefficient are only rough.", "Through its 3 S, each Tl shares edges with 3 Tl, and corners with 9 Tl (Tl–S–Tl 89 to 180°). That count leaves out Hg.", "No moments survive from a start with parallel spins.", "Any gap is under 0.05 eV, as the valence and conduction bands touch or nearly do. They are at most 0.02 eV apart.", "With spin–orbit coupling any gap is at most 0.02 eV.", "Its bands, in r²SCAN+rVV10, touch or overlap only slightly, and that functional can close a real gap."], "on_the_method": {"known_error": "On compounds with a large volume per atom in our tests, it missed measured formation enthalpies by 0.06 eV per atom and volumes by 1.7% on average. Its competing phases and elements may have used any of our builds. Put on one zero, their energies agreed within 0.13 meV per atom in nine of ten, but about one magnetic run in fifty ended in another state."}}, "run_times": {"relaxation_and_ground_state": ["The learned potential PET-MAD, first guess at the structure, which DFT may not use (13 atoms): 9 s on 4 vCPUs (AMD EPYC).", "Our DFT code, r²SCAN+rVV10 single point, 2 runs (13 atoms): 17 s (108 k-points, light settings) and 26 s (25 k-points, spin-polarised) on 4 vCPUs (Intel Xeon).", "Our DFT code, r²SCAN+rVV10 single point, 2 runs (13 atoms): 12 s (108 k-points, spin-polarised, light settings) and 15 s (6×6×6 k-mesh) on 16 vCPUs (Intel Xeon).", "Our DFT code, r²SCAN+rVV10 relaxation, 2 runs (13 atoms): 18 s (50 k-points, 8 steps) and 22 s (98 k-points, 5 steps) on 16 vCPUs (Intel Xeon).", "Our DFT code, r²SCAN+rVV10 single point with band energies, 4 runs (13 atoms, 5×5×5 k-mesh): from 5 s (bands at 16 k-points) to 13 s (bands at 31 k-points) on 16 vCPUs, summing to 33 s.", "Our DFT code, r²SCAN+rVV10 single point with density of states (13 atoms, 4×4×4 k-mesh, 8×8×8 k-mesh for the density of states): 19 s on 16 vCPUs (Intel Xeon).", "Our DFT code, r²SCAN+rVV10+SOC single point with density of states (13 atoms, 4×4×4 k-mesh, 8×8×8 k-mesh for the density of states): 91 s on 16 vCPUs (AMD EPYC).", "Our DFT code, r²SCAN+rVV10+SOC single point with band energies, 2 runs (13 atoms, 4×4×4 k-mesh): 7 s (bands at 7 k-points) and 22 s (with a search for the band edges over many further k-points) on 16 vCPUs.", "Together these used 67 vCPU-minutes."]}}